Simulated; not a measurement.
{"formula": "LaIn2Sn2", "space_group": "Cmcm", "property": "Bader charges", "method": {"name": "r²SCAN, with Bader's analysis of the density", "program": "our DFT code", "known_error": "In our tests on over 100 crystals, our DFT code's and VASP's mean charges of an element differed by 0.01 e in the median, and by about 0.3 e at most, in perchlorates, where our DFT code's match a calculation with all the electrons."}, "notes": ["Sites are numbered by element in the order of the structure's list, and are given only where an element's atoms differ by 0.05 e or more.", "A Bader charge is not an oxidation state: in a salt it's usually smaller, and in an alloy it also counts how the atoms share the space.", "Our own script averages the atoms' charges, and gives any maximum of the density on a bond between two like atoms of a non-metal or metalloid to those atoms.", "Electrons between the atoms, as in an electride, count as an atom's unless the density has a maximum there.", "The values leave out spin–orbit coupling.", "The remaining notes are on the crystal's structure and ground state.", "r²SCAN puts grey tin, the reference for Sn, about 0.1 eV per atom too far below white tin, the metal (against the real difference in Mehl et al., arXiv:2010.07168). So a metal's formation energy can be about 0.1 eV too high for each Sn atom, as our fit to measured intermetallics also finds, with a wide scatter. That changes its energy above the hull only where elemental Sn is a competing phase."], "structure": {"cell": {"a": 4.662, "b": 25.314, "c": 4.638}, "sites": [["La", "4c", 0, 0.1479, 0.25], ["In", "4c", 0, 0.5456, 0.25], ["In", "4c", 0, 0.9557, 0.25], ["Sn", "4c", 0, 0.3582, 0.25], ["Sn", "4c", 0, 0.7494, 0.25]], "relaxed_in": "r²SCAN", "starting_structure": "a calculated one from the Alexandria database"}, "values": {"mean_charges_e": {"La": 1.3, "In": -0.13, "Sn": -0.52}, "charges_of_unlike_sites_e": {"In1": -0.16, "In2": -0.1, "Sn1": -0.59, "Sn2": -0.45}, "mean_basin_volumes_Å3": {"La": 23.7, "In": 26.0, "Sn": 30.5}}, "ground_state": {"method": "r²SCAN", "program": "our DFT code", "energy_above_hull_meV_per_atom": 82, "magnetic_order": "none"}, "run_times": {"this_property": ["Our DFT code, r²SCAN single point with Bader charges (10 atoms, 324 k-points): 84 s on 4 vCPUs (Intel Xeon)."]}}